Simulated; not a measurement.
{"formula": "TiNbRu2", "space_group": "P4/mmm", "property": "electric field gradients and quadrupole couplings", "method": {"name": "r²SCAN", "program": "dft", "known_error": "In our tests on 74 crystals, 83 quadrupole couplings of various elements lay typically 10% from the measured ones, and within 25% four times in five, though small ones can be far off."}, "notes": ["The gradients are for atoms at rest. Vzz is the tensor's principal value of largest size. A coupling is the size of eQVzz/h, for the isotope's tabulated quadrupole moment Q (Stone, IAEA, INDC(NDS)-0833, 2021)."], "caution": "Some of these results are doubtful; see the notes after them.", "values": {"sites": {"Ti": {"Vzz_1e21_V_per_m2": -0.83, "asymmetry": 0.0, "isotope": "49Ti", "quadrupole_coupling_size_MHz": 4.96, "highest_NQR_line_MHz": 1.06}, "Nb": {"Vzz_1e21_V_per_m2": 1.47, "asymmetry": 0.0, "Vzz_axis": "along c", "isotope": "93Nb", "quadrupole_coupling_size_MHz": 11.4, "highest_NQR_line_MHz": 1.89}, "Ru": {"Vzz_1e21_V_per_m2": 2.5, "asymmetry": 0.0, "isotope": "101Ru", "quadrupole_coupling_size_MHz": 27.8, "highest_NQR_line_MHz": 8.34}}}, "structure": {"cell": {"a": 3.083, "c": 6.329}, "sites": [["Ti", "1a", 0, 0, 0], ["Nb", "1b", 0, 0, 0.5], ["Ru", "2h", 0.5, 0.5, 0.2368]], "relaxed_in": "r²SCAN", "starting_structure": "a calculated one from the Alexandria database"}, "ground_state": {"method": "r²SCAN", "program": "dft", "energy_above_hull_meV_per_atom": 29, "magnetic_order": "none"}, "notes_on_the_results": {"notes": ["By Löwdin's projections, Nb's d orbitals hold 4.17 electrons, and dxy + dx²−y² − (dxz + dyz)/2 − dz² is +0.08, with z along the axis of Vzz. These counts move charge from anions to cations, so they compare only between sites with like neighbours, and to about 0.03 electron. A positive imbalance makes Vzz more positive, but uneven p orbitals, which aren't counted, often outweigh it.", "At Ti and Ru, a coarser mesh of k-points may change the gradient by up to a quarter, or by 0.04 × 10²¹ V/m² where it is small."]}, "run_times": {"this_property": ["r²SCAN single point with electric field gradients (4 atoms, 16,224 k-points): 14 s on 16 vCPUs (AMD EPYC).", "r²SCAN single point with electric field gradients (4 atoms, 6,084 k-points): 17 s on 4 vCPUs (AMD EPYC).", "r²SCAN single point (4 atoms, 3,388 k-points): 15 s on 4 vCPUs (AMD EPYC).", "Together these used 5.9 vCPU-minutes."]}}